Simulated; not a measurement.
{"property": "migration barrier of a dopant or an impurity", "host": "ZnS", "host_structure": "zinc-blende", "guest": "H", "defect": "interstitial H", "charge": 1, "unpaired_electrons": 0, "choice_of_charge": "A rough first look in r²SCAN tried the charges +1 and −1. This one was taken as the lowest of those over part of the gap. It needn't be the stable one at a given Fermi level.", "definition": "The highest point of the lowest path that was found on which the guest can travel without end in at least one direction, counted from the defect's lowest form (a form is a relaxed local minimum), at a fixed charge and spin. As for diffusion in equilibrium, the path needn't pass through that form, though a guest that starts there has to get out of it first. The guest may take a host atom's site while that atom stays beside it (within 3.3 Å for the lowest form, unless the path has a lower one, and about 4.7 Å on the way, or 0.3 Å more in the larger cell). It leaves out the energy to form the defect, and any trapping at others.", "method": "Plane-wave PAW DFT in our DFT code, on the host's r²SCAN lattice, with the supercell fixed and all atoms free. Forms were relaxed from many starts and joined by climbing-image elastic bands, in r²SCAN at 420 eV, in 64 sites with 2×2×2 k-points. The search then went on from its low forms and hops in 216 sites with one mean-value k-point. In all it took 69 relaxations and 31 bands in r²SCAN. r²SCAN's barrier is from single points on the deciding structures, at 520 eV with 2×2×2 k-points. HSE06's adds to each of those the change from r²SCAN to HSE06 in the 64-site cell, where both relaxed the forms and the bands. HSE06 had no search of its own. The barrier has no spin polarisation. Single points at 420 eV, with the searches' k-points, then tested the lowest form and the highest saddle against r²SCAN's triplet and, if that lay under 2.5 eV above, against a start with opposite spins. Warnings about magnetism can come from those. A charged cell has a uniform background, and no correction, which would nearly cancel in a barrier. There is no zero-point, thermal, spin–orbit or added dispersion term.", "known_errors": "Against measured barriers of interstitials, r²SCAN missed 13 in covalent semiconductors, mostly silicon, by 0.11 eV on average (at worst 0.75 too low); 5 of H, Li and He in TiO₂, SnO₂ and In₂O₃ by 0.42 eV on average (at worst 1.15 too low); and 10 loosely measured ones, most in nitrides, by 0.43 eV on average (at worst 1.15 too low). HSE06 did about as well. None was of a halogen or in HfO₂, ZrO₂ or Al₂O₃, and a measured barrier can include trapping or be along a harder direction. The search can miss a lower form or path. A second one, with other random starts and twice the effort, moved 3 of 97 barriers by over 0.1 eV. VASP, on the same structures, came within 0.02 eV of 18 r²SCAN barriers of closed-shell defects in hosts with a gap, on average, and 0.11 at worst.", "migration_barrier_eV": {"r2SCAN": 0.62, "HSE06": 0.64}, "r2SCAN_barrier_is_for_travel": "in all three dimensions", "directions": {"about": "These are r²SCAN's as relaxed, and those by extent count from form A. Directions and planes are in the conventional cell, and stand for their equivalents, which together may span more dimensions than one path does. All but the lowest had a lighter search, and so are upper bounds.", "r2SCAN_barriers_by_extent_of_travel_eV": {"in all three dimensions": 0.62}}, "path": {"about": "Structures and energies here are r²SCAN's as relaxed, before the final single points, and energies count from form A. A letter stands for all of a form's copies by symmetry, and a hop may be taken either way. Up to five of the lowest forms are listed, with those on the path. Other atoms than those named may lie well off their sites.", "forms": {"A": {"r2SCAN_energy_eV": 0.0, "is": "H 1.0 Å from a site of S. Nearest to the guest are 1 S at 1.34 Å."}, "B": {"r2SCAN_energy_eV": 0.15, "is": "H between the sites. Nearest to the guest are 1 S at 1.35 Å."}}, "hops": [{"hop": 1, "between": ["A", "A"], "largest_moves": "H by 2.2 Å and Zn by 1.2 Å", "r2SCAN_energies_along_it_eV": [0.0, 0.04, 0.21, 0.62, 0.27, 0.12, 0.02, 0.0], "is_the_highest": true}, {"hop": 2, "between": ["A", "A"], "largest_moves": "H by 1.6 Å", "r2SCAN_energies_along_it_eV": [0.0, 0.05, 0.18, 0.15, 0.18, 0.11, 0.02, 0.0]}], "a_sequence_of_hops_that_repeats": [1, 2], "at_the_highest_saddle": "Nearest to the guest are 2 S at 1.70 Å and 1 Zn at 1.98 Å."}, "r2SCAN_as_relaxed_by_sites_in_the_supercell_eV": {"64": 0.62, "216": 0.62, "64, for the larger cell's form and saddle": 0.62}, "structures": {"about": "The cells are the host's r²SCAN ones. The atoms are those within 4.5 Å of the guest, in Å from it, as r²SCAN relaxed them. The saddle needn't lie beside the lowest form.", "space_group": "F-43m (216)", "conventional_cell_ang": [[5.389, 0.0, 0.0], [0.0, 5.389, 0.0], [0.0, 0.0, 5.389]], "supercell_ang": [[0.0, -16.167, 0.0], [-16.167, 0.0, 0.0], [0.0, 0.0, -16.167]], "lowest_form": ["H 0.00 0.00 0.00", "S 0.78 -0.78 -0.77", "Zn -1.21 1.22 1.23", "Zn -0.85 -2.03 -2.02", "Zn 2.03 0.86 -2.02", "Zn 2.03 -2.02 0.87", "S -2.16 2.17 -0.57", "S -2.16 -0.58 2.18", "S 0.59 2.17 2.18", "S -2.13 -0.56 -3.25", "S 0.57 2.14 -3.25", "S -2.13 -3.26 -0.55", "S 3.27 2.13 -0.55", "S 0.57 -3.26 2.15", "S 3.27 -0.56 2.15", "Zn -3.50 0.76 -1.91", "Zn -3.50 -1.92 0.77", "Zn -0.75 3.51 -1.91", "Zn 1.93 3.51 0.77", "Zn -0.75 -1.92 3.52", "Zn 1.93 0.76 3.52"], "highest_saddle": ["H 0.00 0.00 0.00", "S 0.14 -1.20 1.20", "S 0.14 1.20 -1.20", "Zn 1.98 0.00 0.00", "Zn -1.21 -2.72 -0.06", "Zn -1.21 0.06 2.72", "Zn -1.21 -0.05 -2.72", "Zn -1.21 2.72 0.05", "S -2.56 -1.36 -1.36", "S -2.56 1.36 1.36", "S 2.97 -1.41 -1.41", "S 2.97 1.41 1.41", "Zn -3.89 0.00 0.00", "Zn 1.52 -2.73 -2.73", "Zn 1.52 2.73 2.73", "Zn 1.60 -2.70 2.70", "Zn 1.60 2.71 -2.71", "S 0.19 -4.04 -1.35", "S 0.19 1.35 4.04", "S 0.19 -1.35 -4.04", "S 0.19 4.04 1.35"]}, "warnings_in_any_run_including_those_set_aside": {"cutoff_below_recommended": "The cutoff of 420 eV is below the recommended 500 eV.", "neb_end_point": "The first end point is at least 0.128 eV higher than another geometry on the same side of the energy maximum, so the barrier from this end point is underestimated.", "lost_moment": "An atom or the cell lost its initial magnetic moment."}, "run_times": ["a first look at one charge, with several r²SCAN relaxations side by side, in our DFT code (65 atoms): 432 s on 16 vCPUs (AMD EPYC).", "a stretch of the search, which is many r²SCAN relaxations and elastic bands, in our DFT code, 3 runs (65 to 217 atoms): 669 to 6,235 s each on 16 vCPUs (AMD EPYC).", "r²SCAN single point, in our DFT code, 2 runs (65 atoms): 52 to 68 s each on 16 vCPUs (AMD EPYC).", "r²SCAN single point, at the higher cutoff and on the finer mesh, in our DFT code, 3 runs (217 atoms): 272 to 311 s each on 16 vCPUs (AMD EPYC).", "relaxations in r²SCAN and then in HSE06, in our DFT code, 2 runs (65 atoms): 164 to 223 s each on 16 vCPUs (AMD EPYC).", "elastic bands in r²SCAN and then in HSE06, with their ends' relaxations, in our DFT code (65 atoms): 775 s on 16 vCPUs (AMD EPYC).", "HSE06 single point, in our DFT code (65 atoms): 150 s on 16 vCPUs (AMD EPYC).", "r²SCAN single points that test a closed shell against spin-polarised states, in our DFT code, 3 runs (65 to 217 atoms): 131 to 480 s each on 16 vCPUs (AMD EPYC)."]}